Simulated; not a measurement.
{"formula": "Pd7InAs2", "space_group": "I4/mmm", "property": "relaxed structure and formation energy", "method": {"name": "r²SCAN", "program": "dft", "known_error": "On compounds other than oxides and halides in our tests, it missed measured formation enthalpies by 0.06 eV per atom and volumes by 1.6% on average. Its competing phases and elements may have used any of our builds. Put on one zero, their energies agreed within 0.13 meV per atom in nine of ten, but about one magnetic run in fifty ended in another state."}, "notes": ["A learned potential took the relaxation's first steps, and DFT finished it. No distortion of lower symmetry was looked for, except any that an order of spins or orbitals brings, so the crystal may be unstable against one.", "The hull is built from a list of measured and predicted phases of these elements, in the same method. Most of those were relaxed by a learned potential and then loosely by DFT, which in a few left the potential's cell as it was.", "In our tests the cohesive energies of 22 transition metals missed by 0.4 eV per atom on average, and a compound carries its elements' errors in proportion.", "The states at the Fermi level are averaged over about 0.1 eV.", "A label such as Pd1 counts that element's sites, in the structure's order.", "Our list of phases has no other structure of this formula, so none was compared."], "structure": {"cell": {"a": 4.028, "c": 20.218}, "sites": [["Pd", "2a", 0, 0, 0], ["Pd", "4d", 0, 0.5, 0.25], ["Pd", "8g", 0, 0.5, 0.1002], ["In", "2b", 0, 0, 0.5], ["As", "4e", 0, 0, 0.1716]], "relaxed_in": "r²SCAN", "before_relaxation": {"source": "a calculated one from the Alexandria database", "space_group": "I4/mmm", "cell": {"a": 4.076, "c": 20.299}, "sites": [["Pd", "2a", 0, 0, 0], ["Pd", "4d", 0, 0.5, 0.25], ["Pd", "8g", 0, 0.5, 0.1005], ["In", "2b", 0, 0, 0.5], ["As", "4e", 0, 0, 0.172]]}}, "values": {"formation_energy_eV_per_atom": -0.457, "energy_above_hull_meV_per_atom": 25, "cohesive_energy_eV_per_atom": 4.14, "band_gap_eV": 0.0, "states_at_fermi_level_per_eV_per_atom": 0.38, "unenhanced_sommerfeld_coefficient_mJ_per_K2_per_mol_of_atoms": 0.9, "density_g_per_cm3": 10.22, "volume_Å3_per_atom": 16.4, "magnetic_order": "none", "dimensions_of_bonding": 3, "is_polar": false, "nearest_neighbours_Å": {"Pd–As": 2.48, "Pd–In": 2.85}, "neighbours": {"Pd1": "4 In at 2.85 Å and 8 Pd at 2.86 Å [cuboctahedron]", "Pd2": "4 As at 2.56 Å and 6 Pd (4 at 2.85 and 2 at 3.03 Å) [PdAs₄ tetrahedron, angles 104 to 112°]", "Pd3": "2 As at 2.48 Å (109° apart), 7 Pd (4 at 2.85, 2 at 2.86 and 1 at 3.03 Å) and 2 In at 2.86 Å", "In": "12 Pd (4 at 2.85 and 8 at 2.86 Å) [cuboctahedron]", "As": "8 Pd (4 at 2.48 and 4 at 2.56 Å) [AsPd₈ cube]"}, "lowest_mixture_of_other_formulas": [{"formula": "Pd5InAs", "space_group": "P4/mmm", "share_of_atoms": 0.7, "formation_energy_eV_per_atom": -0.528, "structure_is_from": "the Materials Project"}, {"formula": "Pd7As3", "space_group": "R-3", "share_of_atoms": 0.273, "formation_energy_eV_per_atom": -0.376, "structure_is_by_analogy": true}, {"formula": "PdAs2", "space_group": "Pa-3", "share_of_atoms": 0.027, "formation_energy_eV_per_atom": -0.345, "structure_is_from": "the Materials Project"}], "energy_above_that_mixture_meV_per_atom": 25}, "notes_on_the_results": {"notes": ["Through its 4 As, Pd2 shares edges with 6 Pd, and corners with 16 Pd (Pd–As–Pd 104 to 177°). Through its 2 As, Pd3 shares an edge with 1 Pd, and corners with 12 Pd (Pd–As–Pd 70 to 177°). That count leaves out In.", "The formation energy is relative to fcc Pd (ferromagnetic in r²SCAN, unlike the real metal; the moments lower that metal by about 10 meV per Pd atom), tetragonal In and black As (not its usual form).", "The relaxed crystal is itself among the listed phases, one from Alexandria.", "No lower state came from starting with parallel or opposed spins."]}, "run_times": {"relaxation_and_ground_state": ["The learned potential PET-MAD, first guess at the structure, which DFT may not use (10 atoms): 17 s on 4 vCPUs (AMD EPYC).", "r²SCAN single point, 9 runs: from 10 s (10 atoms, 243 k-points, light settings) to 46 s (20 atoms, 100 k-points, spin-polarised, light settings) on 4 vCPUs (AMD EPYC), summing to 2.9 min.", "r²SCAN single point, 2 runs (20 atoms, 100 k-points, spin-polarised, light settings): 15 to 25 s each on 16 vCPUs.", "r²SCAN relaxation (10 atoms, 243 k-points, 5 steps): 22 s on 4 vCPUs (AMD EPYC).", "r²SCAN single point with band energies (10 atoms, 256 k-points, bands at 157 k-points): 10 s on 16 vCPUs (AMD EPYC).", "Together these used 28 vCPU-minutes."]}}